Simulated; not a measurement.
{"formula": "AgI", "space_group": "P6_3mc", "property": "relaxed structure and formation energy", "method": {"name": "r²SCAN+rVV10", "program": "our DFT code", "known_error": "On compounds with a large volume per atom in our tests, it missed measured formation enthalpies by 0.06 eV per atom and volumes by 1.7% on average. Its competing phases and elements may have used any of our builds. Put on one zero, their energies agreed within 0.13 meV per atom in nine of ten, but about one magnetic run in fifty ended in another state."}, "notes": ["A learned potential took the relaxation's first steps, and DFT finished it. No distortion of lower symmetry was looked for, except any that an order of spins or orbitals brings, so the crystal may be unstable against one.", "The values with spin–orbit coupling rest on a further run, with no atom moved. All the others leave it out. In our tests on six compounds, our DFT code and VASP differed by 0.01 eV per atom on average in the coupling's effect on the formation energy.", "The hull is built from a list of measured and predicted phases of these elements, in the same method. Most of those were relaxed by a learned potential and then loosely by DFT, which in a few left the potential's cell as it was.", "In our tests the cohesive energies of 22 transition metals missed by 0.4 eV per atom on average, and a compound carries its elements' errors in proportion.", "The formation energy is relative to fcc Ag and solid I₂.", "A real form can lie above another if it is made at high pressure or temperature. DFT can also misrank two forms, as r²SCAN puts rutile above anatase, and hcp Co above bcc.", "r²SCAN+rVV10 puts Cu's and Ag's filled d levels too high, so such a compound's gap is typically 1 to 2 eV too narrow, and can close.", "With spin–orbit coupling a gap in r²SCAN+rVV10 is usually too narrow, so it needn't be nearer the real one than the gap without."], "structure": {"cell": {"a": 4.605, "c": 7.539}, "sites": [["Ag", "2b", "1/3", "2/3", 0], ["I", "2b", "1/3", "2/3", 0.3742]], "relaxed_in": "r²SCAN+rVV10", "before_relaxation": {"source": "a measured one from the Crystallography Open Database", "space_group": "P6_3mc", "cell": {"a": 4.59, "c": 7.52}, "sites": [["Ag", "2b", "1/3", "2/3", 0], ["I", "2b", "1/3", "2/3", 0.37]]}}, "values": {"formation_energy_eV_per_atom": -0.247, "energy_above_hull_meV_per_atom": 22, "cohesive_energy_eV_per_atom": 2.56, "band_gap_eV": 1.79, "gap_is_direct": true, "least_direct_gap_eV": 1.79, "density_g_per_cm3": 5.63, "volume_Å3_per_atom": 34.61, "magnetic_order": "none", "formation_energy_with_spin_orbit_eV_per_atom": -0.232, "band_gap_with_spin_orbit_eV": 1.57, "least_direct_gap_with_spin_orbit_eV": 1.57, "dimensions_of_bonding": 3, "is_polar": true, "nearest_neighbours_Å": {"Ag–I": 2.82}, "neighbours": {"Ag": "4 I at 2.82 Å [AgI₄ tetrahedron]", "I": "4 Ag at 2.82 Å"}, "lowest_mixture_of_other_formulas": [{"formula": "Ag13I15", "space_group": "Cm", "share_of_atoms": 0.933, "formation_energy_eV_per_atom": -0.185, "structure_is_by_analogy": true}, {"formula": "Ag", "share_of_atoms": 0.067}], "energy_above_that_mixture_meV_per_atom": -74}, "measured": ["Measured at an unlisted temperature: a = 4.590 Å and c = 7.520 Å (Helmholz, The Journal of Chemical Physics, 1935; COD 1011025). Cells that old were often given in kX units, and so may be 0.2% too short. The relaxed volume is 0.9% larger. In the measured cell, the relaxed fractional coordinates put every atom within 0.02 Å of its measured place.", "The measured enthalpy of formation is −0.32 eV per atom, at 298 K, from a thermochemical table, taken here to be of the form with space group P6_3mc (quoted by the CRC Handbook of Chemistry and Physics, 2000).", "The measured bulk modulus is about 24 GPa, at room temperature (quoted by Varotsos, arXiv:1705.03747, 2017).", "The measured heat capacity is 27.2 J/(K·mol of atoms), at 298 K (assessed by Robie and Hemingway, U.S. Geological Survey Bulletin 2131, 1995).", "The measured standard entropy is 57.74 J/(K·mol of atoms), at 298 K (assessed by Robie and Hemingway, U.S. Geological Survey Bulletin 2131, 1995).", "The measured elastic constants are C₁₁ = 29.3 GPa, C₁₂ = 21.3 GPa and C₄₄ = 3.73 GPa, at room temperature (quoted on the web site ucl.ac.uk).", "A measured enthalpy of formation is usually for about 298 K, and from the elements in their standard states. It includes zero-point motion and the heat that the compound and its elements take up from 0 K, which a calculated formation energy leaves out.", "Measured: band gap 2.8 eV.", "Measured: band gap 2.8 eV (wurtzite, 300 K).", "Measured on AgI (phase not stated): cohesive energy 2.3487 eV per atom (298 K).", "Measured on AgI (phase not stated): cohesive energy 109 kcal/mol (four-coordinate structure).", "Measured on AgI (phase not stated): cohesive energy 108.3 kcal/mol.", "Measured: density 5.67 g/cm³ (β, wurtzite).", "Measured: density 5.68 g/cm³ (iodyrite).", "Measured: density 5.7 g/cm³ (iodyrite).", "Measured: formation enthalpy -62 kJ/mol (hexagonal, 298 K).", "Measured: formation enthalpy -14.9 kcal/mol (hexagonal).", "Measured: formation enthalpy -14.91 kcal/mol (iodargyrite, 298 K).", "Measured: volume 34.03 Å³/atom (diffraction)."], "notes_on_the_results": {"notes": ["Through its 4 I, Ag shares corners with 12 Ag (Ag–I–Ag 109 to 110°).", "The crystal lies 22 meV per atom above another structure of this formula, one from the Materials Project in space group P6_3mc too but with its atoms arranged differently. That structure has a formation energy of −0.269 eV per atom and 31.8 Å³ per atom, and is listed with 8 atoms in its primitive cell. On its own mesh of k-points, that structure's gap is 1.9 eV in r²SCAN+rVV10.", "The relaxed crystal is itself among the listed phases, one from the Materials Project, and the Materials Project or the COD lists a sample in its space group.", "No moments survive from a start with parallel spins.", "The band gap is direct, at Γ."]}, "run_times": {"relaxation_and_ground_state": ["The learned potential PET-MAD, first guess at the structure, which DFT may not use (4 atoms): 11 s on 4 vCPUs (AMD EPYC).", "Our DFT code, r²SCAN+rVV10 single point, 3 runs (4 atoms): from 4 s (75 k-points) to 8 s (75 k-points, spin-polarised) on 4 vCPUs (AMD EPYC), summing to 19 s.", "Our DFT code, r²SCAN+rVV10 relaxation (4 atoms, 75 k-points, 5 steps): 8 s on 4 vCPUs (AMD EPYC).", "Our DFT code, r²SCAN+rVV10 single point with band energies, 2 runs (4 atoms, 75 k-points): 4 s (bands at 3 k-points) and 10 s (bands at 60 k-points) on 4 vCPUs (AMD EPYC).", "Our DFT code, r²SCAN+rVV10+SOC single point with band energies (4 atoms, 75 k-points, bands at 7 k-points): 9 s on 4 vCPUs (AMD EPYC).", "Our DFT code, r²SCAN+rVV10+SOC single point with band energies (4 atoms, 75 k-points, with a search for the band edges over many further k-points): 7 s on 16 vCPUs (AMD EPYC).", "Together these used 5.9 vCPU-minutes."]}}